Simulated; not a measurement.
{"material": "amorphous SiO₂/largely crystalline HfO₂ with an oxide layer of 75% Mo and 25% P", "family": "dipole layers between amorphous silica and largely crystalline hafnia", "design": {"dopant": "Mo", "codopant": "P", "share": 25}, "added_cations_1e14_per_cm2": {"Mo": 5.44, "P": 1.81}, "method": "Learned potentials made this structure. NEP89 quenched the two films, and PET-MAD relaxed them, and then, with every mass set to 25 u, melted the middle of the stack at 5000 K, held it at 3200 K for 4.5 ps, cooled it to 1400 K in 9 ps and then to 100 K, and relaxed it. r²SCAN at 500 eV (PAW, Γ point, dipole correction) then relaxed it for up to 12 steps, towards 0.12 eV/Å. Atoms tagged 0 stayed where the potentials put them, and those tagged 2 moved as one body. The undoped stacks' and crystalline oxides' values were calculated beforehand in the DFT code, with the same PAW files. A threshold shift is the vacuum step of a blank, which is the same stack with a layer of HfO₂, less this stack's. In trials with P alone, no chain of bonds joined the silica to the hafnia in 3 of 16 cells. The shift of such a cell is that of two separate faces with the oxide between them, and not of a bonded gate stack.", "check_against_measurements": "This method missed its check: for six elements, differences between mean shifts were 0.32 V off, where 0.25 was allowed and predicting no change gives 0.44. That supports a large change's direction, and not its size. The other quantities are unchecked. No measured shift was compared for Mo. No measured shift was compared for P.", "limits": "There is no silicon channel, gate metal or fixed charge, and the layer was put at the interface by hand. The potentials have no explicit long-range electrostatics. PET-MAD's energies favour large dipoles more than r²SCAN's do, so it probably exaggerates differences between layers. The slab's free faces can set its gap. The melt's height is fixed by an assumed volume for each oxide, which the added thickness mostly repeats.", "note": "This is one small glass. Its step scatters from glass to glass by 0.6 to 1.2 V, depending on the layer, so only the mean of many is a prediction. A state's shares are as the DFT code divides it among the atoms, and another division would give other shares.", "zero_of_the_shifts": "The blank only adds HfO₂ to HfO₂, which should shift nothing, yet its vacuum step lies 0.26 ± 0.05 V from that of the stack with no layer, for an unknown cause. So the zero of these shifts is unsure by about that much, and those from the blank were mostly more negative than the measured ones. This layer's mean shift is negative from the blank and positive from the stack with no layer, so the calculation doesn't show which way it moves a threshold.", "r2SCAN": {"vacuum_step_hafnia_less_silica_eV": -1.156, "slab_gap_eV": 2.594, "highest_filled_state_shares": {"O": 0.95, "Si": 0.0, "Hf": 0.05, "Mo": 0.0, "P": 0.0}, "lowest_empty_state_shares": {"O": 0.4, "Si": 0.01, "Hf": 0.02, "Mo": 0.57, "P": 0.01}, "threshold_shift_V": -0.403, "largest_force_left_eV_per_angstrom": 0.082, "dopants": {"Mo": {"effective_coordination_number": 3.94, "oxygen_bond_angstrom": 1.783, "share_of_its_oxygens_on_Si": 0.12, "share_of_its_oxygens_on_Hf": 0.54}, "P": {"effective_coordination_number": 3.89, "oxygen_bond_angstrom": 1.53, "share_of_its_oxygens_on_Si": 0.25, "share_of_its_oxygens_on_Hf": 0.25}}, "Si_O_Si_bridges": 45, "oxygens_on_one_Si": 6, "O_O_bonds": 0}, "structure_from_the_learned_potentials": {"cell_angstrom": [10.5, 10.5, 31.0], "elements": "O O Si O O O O Si Si O O Si O O O Si O O Si Si Si O O Si O O O Si O O Si Si O O O O O Si Si O O O Si Si O O Si O O Si O O O O O O O O O Si O Si Si O O O O Si Si O O Si O Hf O Hf O Hf Hf O O Hf Hf O O O O Hf O O O O O O O Hf O Hf O Hf O Hf O O Hf O O Hf O O O Hf O Hf O O O O O Hf O O O Hf O O O O Hf Hf O Hf Hf Hf O O O Hf O O O O O Hf O O O O O Mo P O O P O O O O O Mo O O Mo O O O O Mo Mo O O O O O Mo", "tags": "0111010001010011100100100000110011000100101011101110101000011010111101111122111211212222112221121111121221112222222211111211121212211212222112221111111111111111111111111111111", "positions_angstrom": [[2.293, 9.936, 7.308], [7.785, 0.538, 10.143], [5.512, 5.675, 13.795], [3.291, 4.868, 11.093], [10.026, 10.475, 7.514], [10.024, 4.974, 14.193], [7.614, 9.796, 6.205], [3.198, 8.731, 6.714], [0.568, 2.601, 8.781], [4.041, 1.924, 12.631], [9.346, 1.275, 5.417], [3.762, 1.254, 11.18], [1.461, 1.271, 8.789], [9.196, 4.045, 5.548], [6.403, 1.996, 13.708], [6.346, 6.168, 9.879], [7.021, 5.621, 13.129], [6.15, 9.936, 8.36], [1.002, 10.329, 8.208], [7.97, 1.802, 13.557], [3.392, 6.002, 7.59], [3.493, 7.612, 7.867], [4.956, 4.166, 13.886], [0.441, 7.893, 5.914], [5.853, 1.203, 6.399], [0.282, 7.858, 7.555], [1.754, 5.787, 7.657], [6.083, 5.442, 6.856], [6.647, 4.709, 10.641], [5.084, 0.414, 10.67], [0.398, 6.431, 8.366], [9.341, 2.633, 6.337], [4.974, 6.838, 10.354], [3.579, 2.467, 10.116], [2.081, 8.043, 5.642], [0.166, 2.857, 7.239], [4.703, 9.292, 6.232], [3.057, 3.951, 9.78], [6.062, 10.117, 6.744], [10.09, 9.16, 5.332], [6.482, 9.266, 16.048], [6.029, 2.026, 8.859], [3.848, 6.359, 11.395], [9.2, 10.286, 6.108], [0.97, 9.444, 9.553], [1.482, 3.794, 9.382], [1.022, 10.052, 11.061], [9.614, 5.577, 7.77], [10.252, 0.502, 11.312], [4.902, 2.56, 13.828], [9.705, 2.422, 9.676], [6.267, 6.156, 8.299], [4.455, 6.472, 12.876], [4.55, 5.86, 6.389], [2.454, 0.282, 11.338], [10.116, 6.56, 5.402], [7.469, 5.895, 6.082], [5.995, 3.833, 6.86], [8.076, 2.392, 7.317], [6.262, 0.57, 9.553], [3.801, 9.24, 15.448], [9.087, 5.544, 6.193], [9.041, 1.4, 10.746], [3.85, 4.76, 8.56], [0.653, 8.699, 11.901], [2.645, 7.381, 11.158], [7.612, 6.856, 10.712], [1.057, 7.245, 11.327], [6.465, 2.39, 7.342], [8.418, 2.123, 12.059], [0.396, 6.663, 9.949], [7.686, 5.497, 11.666], [6.476, 4.476, 22.001], [6.358, 8.725, 19.997], [4.611, 0.445, 23.658], [8.103, 1.707, 25.237], [2.648, 4.491, 21.89], [1.109, 5.744, 21.528], [2.757, 3.251, 20.236], [6.349, 2.858, 25.666], [4.34, 2.077, 15.269], [8.126, 0.384, 21.56], [9.849, 4.292, 24.135], [6.993, 7.156, 20.951], [4.61, 5.694, 23.652], [9.856, 0.416, 25.611], [1.1, 0.45, 23.654], [4.605, 6.954, 25.234], [9.177, 4.919, 11.821], [5.514, 8.115, 17.966], [9.859, 8.107, 25.664], [8.106, 8.423, 23.851], [4.608, 8.421, 23.846], [4.465, 7.392, 20.106], [7.785, 3.308, 16.887], [4.604, 1.707, 25.237], [10.402, 6.283, 17.962], [2.891, 8.818, 20.126], [6.34, 9.721, 21.963], [6.179, 3.32, 20.381], [6.534, 1.756, 21.595], [1.101, 1.707, 25.236], [9.723, 0.006, 16.452], [1.1, 3.174, 23.844], [1.102, 6.958, 25.231], [2.874, 9.789, 21.964], [9.66, 1.82, 21.338], [9.909, 3.35, 20.077], [6.36, 0.416, 25.609], [4.603, 3.168, 23.842], [2.852, 5.665, 25.596], [9.856, 9.544, 24.138], [8.099, 5.7, 23.654], [2.852, 4.288, 24.132], [8.1, 3.173, 23.846], [1.095, 5.698, 23.651], [8.814, 2.692, 14.596], [2.656, 1.813, 21.701], [7.98, 7.593, 18.388], [6.872, 7.199, 16.548], [4.532, 4.62, 19.843], [2.853, 8.105, 25.662], [4.503, 2.205, 20.206], [4.607, 0.715, 21.572], [9.869, 4.519, 21.943], [6.354, 5.665, 25.61], [9.878, 9.861, 22.039], [6.353, 8.106, 25.668], [0.983, 0.669, 21.55], [6.359, 9.54, 24.14], [8.111, 0.449, 23.655], [0.39, 0.493, 18.229], [8.037, 5.672, 21.555], [6.352, 4.292, 24.136], [4.681, 9.957, 20.013], [9.851, 2.858, 25.664], [2.853, 0.415, 25.604], [8.105, 6.954, 25.238], [2.852, 2.856, 25.662], [10.349, 3.896, 16.801], [1.025, 4.526, 19.901], [1.105, 8.424, 23.84], [9.85, 5.666, 25.606], [2.856, 9.54, 24.137], [1.796, 7.306, 20.649], [3.285, 6.115, 17.793], [1.71, 1.027, 16.894], [2.113, 3.427, 15.566], [9.24, 1.894, 18.418], [9.132, 4.212, 15.695], [7.808, 2.042, 17.727], [4.408, 0.68, 17.342], [2.956, 8.958, 18.058], [10.485, 4.788, 12.707], [7.902, 9.95, 19.836], [0.737, 3.58, 12.405], [1.029, 2.038, 19.612], [6.097, 5.682, 17.835], [5.693, 6.46, 15.174], [2.959, 2.337, 16.515], [8.633, 8.23, 15.604], [9.708, 6.779, 20.65], [8.229, 9.934, 15.687], [8.289, 5.693, 16.136], [7.436, 0.838, 16.879], [6.801, 2.156, 18.833], [1.344, 10.15, 19.867], [9.693, 7.458, 18.913], [4.351, 9.479, 17.019], [8.09, 4.272, 19.968], [10.405, 8.984, 18.363], [0.708, 6.16, 12.484], [3.159, 3.171, 18.049], [8.238, 0.21, 14.026], [4.638, 6.115, 18.781]]}, "structure_after_r2SCAN": {"cell_angstrom": [10.5, 10.5, 31.0], "elements": "O O Si O O O O Si Si O O Si O O O Si O O Si Si Si O O Si O O O Si O O Si Si O O O O O Si Si O O O Si Si O O Si O O Si O O O O O O O O O Si O Si Si O O O O Si Si O O Si O Hf O Hf O Hf Hf O O Hf Hf O O O O Hf O O O O O O O Hf O Hf O Hf O Hf O O Hf O O Hf O O O Hf O Hf O O O O O Hf O O O Hf O O O O Hf Hf O Hf Hf Hf O O O Hf O O O O O Hf O O O O O Mo P O O P O O O O O Mo O O Mo O O O O Mo Mo O O O O O Mo", "tags": "0111010001010011100100100000110011000100101011101110101000011010111101111122111211212222112221121111121221112222222211111211121212211212222112221111111111111111111111111111111", "positions_angstrom": [[2.293, 9.936, 7.308], [7.796, 0.532, 10.12], [5.489, 5.546, 13.812], [3.306, 4.821, 11.094], [10.026, 10.475, 7.514], [10.038, 4.826, 14.189], [7.614, 9.796, 6.205], [3.198, 8.731, 6.714], [0.568, 2.601, 8.781], [4.033, 1.857, 12.646], [9.346, 1.275, 5.417], [3.765, 1.222, 11.181], [1.461, 1.271, 8.789], [9.196, 4.045, 5.548], [6.392, 1.943, 13.734], [6.345, 6.122, 9.884], [6.984, 5.441, 13.128], [6.15, 9.936, 8.36], [1.002, 10.329, 8.208], [7.948, 1.666, 13.581], [3.392, 6.002, 7.59], [3.493, 7.612, 7.867], [4.886, 4.06, 13.956], [0.441, 7.893, 5.914], [5.853, 1.203, 6.399], [0.282, 7.858, 7.555], [1.754, 5.787, 7.657], [6.083, 5.442, 6.856], [6.635, 4.638, 10.6], [5.096, 0.4, 10.668], [0.398, 6.431, 8.366], [9.341, 2.633, 6.337], [4.972, 6.788, 10.366], [3.577, 2.436, 10.117], [2.081, 8.043, 5.642], [0.166, 2.857, 7.239], [4.703, 9.292, 6.232], [3.064, 3.924, 9.774], [6.062, 10.117, 6.744], [10.09, 9.16, 5.332], [6.425, 9.071, 16.208], [6.029, 2.026, 8.859], [3.853, 6.306, 11.414], [9.2, 10.286, 6.108], [0.981, 9.429, 9.54], [1.491, 3.788, 9.371], [1.03, 10.018, 11.052], [9.614, 5.577, 7.77], [10.264, 0.472, 11.297], [4.873, 2.452, 13.879], [9.71, 2.416, 9.693], [6.267, 6.156, 8.299], [4.465, 6.383, 12.892], [4.55, 5.86, 6.389], [2.466, 0.237, 11.334], [10.116, 6.56, 5.402], [7.469, 5.895, 6.082], [5.995, 3.833, 6.86], [8.076, 2.392, 7.317], [6.268, 0.57, 9.549], [3.765, 8.914, 15.463], [9.087, 5.544, 6.193], [9.048, 1.374, 10.752], [3.85, 4.76, 8.56], [0.654, 8.668, 11.893], [2.637, 7.318, 11.202], [7.599, 6.78, 10.757], [1.046, 7.202, 11.346], [6.465, 2.39, 7.342], [8.411, 2.036, 12.092], [0.399, 6.644, 9.952], [7.662, 5.389, 11.666], [6.29, 4.131, 22.0], [6.177, 8.403, 20.052], [4.43, 0.111, 23.664], [7.922, 1.372, 25.243], [2.473, 4.203, 21.877], [0.918, 5.446, 21.529], [2.587, 2.963, 20.236], [6.168, 2.524, 25.672], [4.32, 1.9, 15.3], [7.958, 0.051, 21.567], [9.668, 3.958, 24.14], [6.803, 6.82, 20.98], [4.43, 5.36, 23.658], [9.675, 0.082, 25.617], [0.919, 0.116, 23.659], [4.424, 6.62, 25.24], [9.156, 4.821, 11.827], [5.405, 7.822, 18.008], [9.678, 7.773, 25.67], [7.926, 8.088, 23.856], [4.427, 8.087, 23.851], [4.276, 7.058, 20.088], [7.74, 3.227, 16.877], [4.423, 1.373, 25.243], [10.408, 6.134, 18.044], [2.724, 8.493, 20.106], [6.164, 9.39, 21.981], [6.004, 3.006, 20.355], [6.381, 1.42, 21.528], [0.92, 1.373, 25.241], [9.604, -0.206, 16.467], [0.919, 2.84, 23.85], [0.921, 6.624, 25.236], [2.697, 9.452, 21.964], [9.492, 1.471, 21.31], [9.732, 3.052, 20.095], [6.179, 0.082, 25.614], [4.422, 2.834, 23.848], [2.672, 5.331, 25.602], [9.675, 9.21, 24.143], [7.918, 5.366, 23.659], [2.671, 3.954, 24.137], [7.92, 2.839, 23.852], [0.914, 5.364, 23.656], [8.82, 2.528, 14.628], [2.469, 1.509, 21.705], [7.91, 7.247, 18.461], [6.852, 6.994, 16.594], [4.376, 4.311, 19.787], [2.672, 7.77, 25.668], [4.319, 1.899, 20.22], [4.419, 0.404, 21.576], [9.7, 4.176, 21.955], [6.173, 5.331, 25.616], [9.715, 9.522, 22.032], [6.172, 7.772, 25.673], [0.82, 0.336, 21.555], [6.178, 9.206, 24.145], [7.93, 0.115, 23.661], [0.263, 0.266, 18.224], [7.848, 5.334, 21.573], [6.171, 3.957, 24.142], [4.508, 9.653, 20.023], [9.67, 2.524, 25.67], [2.672, 0.081, 25.61], [7.924, 6.62, 25.244], [2.671, 2.522, 25.668], [10.334, 3.732, 16.827], [0.838, 4.24, 19.91], [0.924, 8.09, 23.846], [9.669, 5.332, 25.612], [2.675, 9.206, 24.143], [1.526, 7.027, 20.572], [3.208, 5.821, 17.698], [1.643, 0.674, 16.913], [1.956, 3.008, 15.511], [9.057, 1.678, 18.386], [9.138, 4.064, 15.702], [7.666, 1.915, 17.639], [4.28, 0.402, 17.323], [2.845, 8.641, 18.038], [10.477, 4.718, 12.696], [7.688, 9.652, 19.834], [0.777, 3.557, 12.338], [0.856, 1.772, 19.595], [6.015, 5.424, 17.812], [5.69, 6.327, 15.187], [2.864, 2.013, 16.506], [8.515, 8.049, 15.562], [9.522, 6.453, 20.74], [8.126, 9.761, 15.666], [8.31, 5.558, 16.129], [7.33, 0.795, 16.672], [6.589, 1.989, 18.686], [1.27, 9.905, 19.839], [9.607, 7.219, 19.026], [4.261, 9.187, 17.043], [7.919, 3.962, 19.982], [10.152, 8.822, 18.478], [0.639, 6.128, 12.496], [2.984, 2.885, 18.025], [8.152, 0.057, 13.999], [4.53, 5.814, 18.728]]}, "run_times": ["melt and quench of 2 cells with the learned potential PET-MAD, 64 runs (175 atoms): 2,249 to 5,786 s each on 4 vCPUs (AMD EPYC, Intel Xeon).", "r²SCAN relaxation, 127 runs (175 atoms): 171 to 1,363 s each on 16 vCPUs (AMD EPYC, Intel Xeon).", "HSE06 single point, 3 runs (175 atoms): 626 to 751 s each on 16 vCPUs (AMD EPYC).", "r²SCAN relaxation (175 atoms): 1,046 s on 16 vCPUs (Intel Xeon)."]}